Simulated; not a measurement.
{"formula": "Cs3PmTm2S6", "space_group": "C2/m", "property": "electric field gradients and quadrupole couplings", "method": {"name": "r²SCAN+rVV10", "program": "our DFT code", "known_error": "In our tests on 74 crystals, 83 quadrupole couplings of various elements lay typically 10% from the measured ones, and within 25% four times in five, though small ones can be far off."}, "notes": ["The gradients are for atoms at rest. Vzz is the tensor's principal value of largest size. A coupling is the size of eQVzz/h, for the isotope's tabulated quadrupole moment Q (Stone, IAEA, INDC(NDS)-0833, 2021). A site's number counts its element's sites in the structure's order.", "Any hyperfine field from the 4f moments of Pm and Tm is left out.", "The remaining notes are on the crystal's structure and ground state.", "Pm and Tm are calculated as trivalent, with their 4f electrons held in the core, so those moments and levels are left out. Their PAW files are pslibrary's, regenerated with an added f projector that was set by agreement with VASP.", "Tm's empty 4f level may really lie below the conduction band, and narrow the gap.", "The gap in r²SCAN+rVV10 is usually too narrow, unless a real 4f level lies inside it."], "caution": "Some of these results are doubtful; see the notes after them.", "structure": {"cell": {"a": 7.025, "b": 12.167, "c": 8.354, "beta": 106.29}, "sites": [["Cs", "2a", 0, 0, 0], ["Cs", "4g", 0, 0.3353, 0], ["Pm", "2d", 0, 0.5, 0.5], ["Tm", "4h", 0, 0.1668, 0.5], ["S", "4i", 0.2167, 0, 0.6821], ["S", "8j", 0.2331, 0.328, 0.6831]], "relaxed_in": "r²SCAN+rVV10", "starting_structure": "a calculated one from the Alexandria database"}, "values": {"sites": {"Cs1": {"Vzz_1e21_V_per_m2": -18.2, "asymmetry": 0.03, "isotope": "133Cs", "quadrupole_coupling_size_MHz": 1.51, "highest_NQR_line_MHz": 0.323}, "Cs2": {"Vzz_1e21_V_per_m2": -18.1, "asymmetry": 0.0, "isotope": "133Cs", "quadrupole_coupling_size_MHz": 1.5, "highest_NQR_line_MHz": 0.321}, "Pm": {"Vzz_1e21_V_per_m2": null}, "Tm": {"Vzz_1e21_V_per_m2": null}, "S1": {"Vzz_1e21_V_per_m2": -0.53, "asymmetry": 0.91, "Vzz_axis": "at 82° to its shortest bond (to Tm)", "isotope": "33S", "quadrupole_coupling_size_MHz": 0.896, "highest_NQR_line_MHz": 0.506}, "S2": {"Vzz_1e21_V_per_m2": -0.52, "asymmetry": 0.78, "Vzz_axis": "at 84° to its shortest bond (to Tm)", "isotope": "33S", "quadrupole_coupling_size_MHz": 0.876, "highest_NQR_line_MHz": 0.48}}}, "ground_state": {"method": "r²SCAN+rVV10", "program": "our DFT code", "energy_above_hull_meV_per_atom": 7, "magnetic_order_without_4f_moments": "none"}, "notes_on_the_results": {"notes": ["In 10²¹ V/m², Vzz comes out as +6.42 (asymmetry 0.05) at Pm and +4.17 (asymmetry 0.05) at Tm. That isn't given as a value, since the 4f electrons are frozen as a round shell, which leaves out their own gradient.", "By Löwdin's projections, S1's p orbital along the axis of Vzz holds 1.59 electrons, and the two across it 1.60 each on average; S2's p orbital along the axis of Vzz holds 1.59 electrons, and the two across it 1.60 each on average. These counts move charge from anions to cations, so they compare only between sites with like neighbours, and to about 0.03 electron. In our tests an imbalance of under 0.2 electron followed the gradient poorly.", "Where the asymmetry is near 1, Vzz's sign and axis say little."]}, "run_times": {"this_property": ["Our DFT code, r²SCAN+rVV10 single point with electric field gradients (12 atoms, 108 k-points): 12 s on 16 vCPUs (Intel Xeon).", "Our DFT code, r²SCAN+rVV10 single point (12 atoms, 108 k-points): 28 s on 16 vCPUs (Intel Xeon).", "Together these used 11 vCPU-minutes."]}}